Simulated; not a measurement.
{"formula": "C5H6O6U", "space_group": "P2_1/c", "property": "refractive index and optical absorption", "method": {"name": "r²SCAN+rVV10 by independent particles, moved to HSE06's gap, without excitons, local fields, phonons or spin–orbit coupling", "program": "dft", "known_error": "In our tests on 54 crystals with direct gaps over 1.2 eV, it missed the refractive index measured below the gap by 3% on average, while Abbe numbers were about a quarter too high, and absorption near the edge was often only half the measured."}, "notes": ["Local fields would lower the index and the absorption most for light polarised perpendicular to its layers. In our tests on four layered semiconductors, that index less the one within the layers was 0.2 to 0.6 too high, so a large birefringence may be half the real one, and a small one many times too small or of the wrong sign. With an empty 5f shell, the real absorption can begin far under HSE06's gap. UO₃'s begins about 1 eV under it (Wei et al., Chem. Sci. 16, 6744, 2025), and uranyl salts absorb from 2.5 eV (Skrodzki et al., Sci. Rep. 8, 11629, 2018), though our HSE06 gives UO₂F₂ a gap of 5.0 eV. If p, d or f levels of uranium form a band edge, spin–orbit coupling mixes them, which can brighten a weak or forbidden transition, though not one that parity forbids, and can shrink the spread between polarisations. r²SCAN+rVV10 misplaces the f levels of uranium, so the transitions from or to them are unreliable.", "The onsets share the error of HSE06's gap.", "Coordinates of k are in the reciprocal axes of the conventional cell.", "The remaining notes are on the crystal's structure and ground state.", "Where empty 5f levels set the gap, that in r²SCAN+rVV10 can be far narrower than a hybrid functional's, and we haven't tested it against measurement.", "With spin–orbit coupling a gap in r²SCAN+rVV10 is usually too narrow, so it needn't be nearer the real one than the gap without."], "caution": "Some of these results are doubtful; see the notes after them.", "structure": {"cell": {"a": 5.912, "b": 9.172, "c": 13.87, "beta": 88.69}, "sites": [["U", "4e", 0.0822, 0.219, 0.0047], ["H", "4e", 0.1413, 0.6312, 0.7588], ["H", "4e", 0.2522, 0.1052, 0.7459], ["H", "4e", 0.2813, 0.5839, 0.2717], ["H", "4e", 0.3656, 0.0899, 0.3294], ["H", "4e", 0.3872, 0.6742, 0.6948], ["H", "4e", 0.42, 0.5869, 0.8721], ["C", "4e", 0.1834, 0.5315, 0.128], ["C", "4e", 0.2315, 0.0191, 0.1517], ["C", "4e", 0.298, 0.5832, 0.7296], ["C", "4e", 0.3128, 0.4996, 0.2175], ["C", "4e", 0.4354, 0.5162, 0.8093], ["O", "4e", 0.0671, 0.6464, 0.1225], ["O", "4e", 0.1128, 0.5293, 0.5813], ["O", "4e", 0.1678, 0.7404, 0.4241], ["O", "4e", 0.1992, 0.0591, 0.5591], ["O", "4e", 0.281, 0.1518, 0.1518], ["O", "4e", 0.3331, 0.1898, 0.9345]], "relaxed_in": "r²SCAN+rVV10", "starting_structure": "a measured one from the Crystallography Open Database"}, "values": {"refractive_index_at_long_wavelengths": 1.7, "electronic_permittivity": 2.89, "refractive_index_at_589_nm": 1.73, "refractive_index_at_589_nm_by_polarisation": {"at 37° from c": 1.7, "at 38° from a": 1.72, "along b": 1.75}, "birefringence_at_long_wavelengths": 0.044, "birefringence_at_589_nm": 0.049, "abbe_number": 39, "onset_of_direct_absorption_at_1_per_μm_eV": 4.73, "onset_above_band_gap_eV": 0.06, "onset_of_direct_absorption_at_10_per_μm_eV": 4.91, "direct_absorption_at_589_nm_per_μm": 0, "efficiency_of_an_ideal_solar_cell_0.5_μm_thick_by_direct_absorption_percent": 0.0}, "ground_state": {"method": "r²SCAN+rVV10", "program": "dft", "energy_above_hull_meV_per_atom": 128, "magnetic_order": "none"}, "notes_on_the_results": {"notes": ["Every transition is moved up by 1.77 eV, which makes the least direct gap 4.67 eV, as in HSE06. That is also its band gap, to within 0.02 eV.", "The transition across r²SCAN+rVV10's least direct gap, at the zone-boundary point k = (0.5, 0, 0), is forbidden or nearly so: its Kane energy 2|p|²/m is under 0.01 eV. No transition at that point up to 3.0 eV higher has a mean Kane energy of 1 eV.", "Some polarisation reaches 1 per μm at 4.71 eV, and at 4.88 eV all of them do, a spread of 0.18 eV. The first polarisation lies along b and the last at 36° from a, 90° apart.", "Up to 12 eV, the mean ε₂, smoothed by 0.1 eV, has peaks of 1.5 at 5.7 eV, 1.6 at 7.9 eV, 3.4 at 8.9 eV and 1.8 at 10.5 eV.", "Spin–orbit coupling, which is left out, narrows the least direct gap by 0.25 eV, and may move the onsets by as much.", "A uranyl group also absorbs light from about 2.5 eV (Skrodzki et al., 2018, Sci. Rep. 8, 11629), by an excitation within the group, which a band gap leaves out.", "The remaining notes are on the crystal's structure and ground state.", "Its volume ends 5% smaller than in the measured structure from which it began. The calculation leaves out thermal and zero-point expansion.", "The ground state's band edges weren't searched for again with spin–orbit coupling, so its gap with that may be too wide."]}, "run_times": {"this_property": ["HSE06 single point with band energies (72 atoms, 18 k-points, bands at 6 k-points): 9.1 min on 32 vCPUs (AMD EPYC).", "r²SCAN+rVV10 single point with independent-particle optics (72 atoms, 24 k-points, 12-point k-mesh for the optics, 378 bands, k·p interpolation between the k-points): 57 s on 16 vCPUs (AMD EPYC).", "r²SCAN+rVV10 single point with independent-particle optics (72 atoms, 24 k-points, 1 k-point for the optics, 150 empty bands): 55 s on 16 vCPUs (AMD EPYC).", "Together these used 5.4 vCPU-hours."]}}